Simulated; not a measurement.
{"formula": "CePt2Si2", "space_group": "P4/nmm", "property": "a calculation that gave no result", "of": {"calculation": "magnetocrystalline anisotropy", "settings": {"functional": "r2SCAN", "self-consistent": false}}, "method": {"name": "magnetocrystalline anisotropy, for the crystal as relaxed in r²SCAN", "program": "dft"}, "notes": ["The remaining notes are on the crystal's structure and ground state.", "r²SCAN leaves the 4f electron of trivalent Ce at the Fermi level, which can make an insulator a metal. A partly filled 4f shell has several states in r²SCAN, and a calculation can end in one that is up to 0.1 eV per atom above the lowest.", "r²SCAN can give a metal moments that are too large, or that the real one lacks, and can choose the wrong order."], "structure": {"origin_choice": 2, "cell": {"a": 4.271, "c": 9.774}, "sites": [["Ce", "2c", 0.25, 0.25, 0.2561], ["Pt", "2a", 0.75, 0.25, 0], ["Pt", "2c", 0.25, 0.25, 0.6208], ["Si", "2b", 0.75, 0.25, 0.5], ["Si", "2c", 0.25, 0.25, 0.8695]], "relaxed_in": "r²SCAN", "starting_structure": "a calculated one from the Materials Project"}, "ground_state": {"method": "r²SCAN", "program": "dft", "energy_above_hull_meV_per_atom": 0, "magnetic_order": "antiferromagnetic"}, "notes_on_the_results": {"notes": ["The anisotropy is not settled, since the spins' response to spin–orbit coupling could not be solved."]}, "run_times": {"this_calculation": ["r²SCAN single point with force-theorem magnetic anisotropy, stopped by an error (20 atoms, 108 k-points, spin-polarised): 86 s on 16 vCPUs (AMD EPYC)."]}}